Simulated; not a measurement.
{"series": "On GaF₃(01-12) with one added GaF₃ unit, one Ga atom takes one OCH₃ after another", "what_changes": "their number", "about": "These values are gathered from the members' own records, and the series may have further members that aren't given here. A pair of members is compared in the methods that have both. The methods disagree on it if two put it in opposite orders, each by more than any stated margin, and it's otherwise too close to tell if one is within that margin. Signs are counted likewise. A percentage is null where the mean size is within the margin. Agreement between methods doesn't show that they're right.", "quantities": [{"quantity": "the energy to take up the last ligand from its acid, in eV", "methods_and_checks": ["A model of a step in thermal atomic layer etching. Materials and reagents are varied systematically, so this pair needn't be a known or workable etch. Each value is the energy of its equation's right side less the left, so a large positive one is a very unfavourable step. What isn't in square brackets is a gas. Each gas is the one written molecule, though some would condense or form dimers, as those of Al and Ga do strongly. Plane-wave PAW DFT, with no zero-point terms. Learned potentials proposed the structures, r²SCAN+rVV10 converged them, and any other method is a single point on those. RPBE has no dispersion term, so can put a state that dispersion binds, as it does a large adsorbed molecule, far too high. This sort missed our check against the temperatures at which chlorosilanes and TiCl₄ begin to etch fluoride powders, which tests only an order. Over 17 cases, the energy of an atom's whole removal from one flat face in r²SCAN+rVV10 put 28 of 38 like pairs (74%) in the measured order, where the mark was 75% and chance gives 50%. Those cases rest on seven slabs, and no other ligand or sort of surface was tested. With two or more ligands on the atom, one search alone can miss a far lower form. "], "members": [{"member": "1", "note": "[surface] + CH₃OH → [Ga with 1 OCH₃] + HF. By a learned potential, the surface with 1 OCH₃ on its Ga atom and 1 F fewer is metastable by about 0.3 eV.", "r²SCAN+rVV10": -0.4, "HSE06-D3(BJ)": -0.42, "rev-vdW-DF2": -0.42, "RPBE": -0.06, "ωB97M-V": -0.45}, {"member": "2", "note": "[Ga with 1 OCH₃] + CH₃OH → [Ga with 2 OCH₃] + HF. By a learned potential, the surface with 1 OCH₃ on its Ga atom and 1 F fewer is metastable by about 0.3 eV.", "r²SCAN+rVV10": -0.18, "HSE06-D3(BJ)": -0.22, "rev-vdW-DF2": -0.22, "RPBE": 0.1, "ωB97M-V": -0.23}, {"member": "3", "note": "[Ga with 2 OCH₃] + CH₃OH → [Ga with 3 OCH₃] + HF.", "r²SCAN+rVV10": -0.11, "HSE06-D3(BJ)": -0.13, "rev-vdW-DF2": -0.15, "RPBE": 0.21, "ωB97M-V": -0.15}], "agreement": {"margin": 0.03, "all methods but RPBE": {"on_each_member's_sign": {"agree": 3, "disagree": 0}, "on_each_pair's_order": {"agree": 3, "disagree": 0}}, "all methods": {"on_each_member's_sign": {"agree": 1, "disagree": 2}, "on_each_pair's_order": {"agree": 3, "disagree": 0}}, "HSE06-D3(BJ) against r²SCAN+rVV10": {"on_each_member's_sign": {"agree": 3, "disagree": 0}, "on_each_pair's_order": {"agree": 3, "disagree": 0}, "mean_difference": -0.0267, "mean_absolute_difference_as_percent_of_the_mean_size": 11.6, "mean_absolute_difference_in_changes_between_members_as_percent_of_their_mean_size": 6.9}, "rev-vdW-DF2 against r²SCAN+rVV10": {"on_each_member's_sign": {"agree": 3, "disagree": 0}, "on_each_pair's_order": {"agree": 3, "disagree": 0}, "mean_difference": -0.0333, "mean_absolute_difference_as_percent_of_the_mean_size": 14.5, "mean_absolute_difference_in_changes_between_members_as_percent_of_their_mean_size": 6.9}, "ωB97M-V against r²SCAN+rVV10": {"on_each_member's_sign": {"agree": 3, "disagree": 0}, "on_each_pair's_order": {"agree": 3, "disagree": 0}, "mean_difference": -0.0467, "mean_absolute_difference_as_percent_of_the_mean_size": 20.3, "mean_absolute_difference_in_changes_between_members_as_percent_of_their_mean_size": 3.4}, "RPBE against r²SCAN+rVV10": {"on_each_member's_sign": {"agree": 1, "disagree": 2}, "on_each_pair's_order": {"agree": 3, "disagree": 0}, "mean_difference": 0.313, "mean_absolute_difference_as_percent_of_the_mean_size": 136.2, "mean_absolute_difference_in_changes_between_members_as_percent_of_their_mean_size": 20.7}}}, {"quantity": "the energy for the atom to leave with its ligands, in eV", "methods_and_checks": ["A model of a step in thermal atomic layer etching. Materials and reagents are varied systematically, so this pair needn't be a known or workable etch. Each value is the energy of its equation's right side less the left, so a large positive one is a very unfavourable step. What isn't in square brackets is a gas. Each gas is the one written molecule, though some would condense or form dimers, as those of Al and Ga do strongly. Plane-wave PAW DFT, with no zero-point terms. Learned potentials proposed the structures, r²SCAN+rVV10 converged them, and any other method is a single point on those. RPBE has no dispersion term, so can put a state that dispersion binds, as it does a large adsorbed molecule, far too high. This sort missed our check against the temperatures at which chlorosilanes and TiCl₄ begin to etch fluoride powders, which tests only an order. Over 17 cases, the energy of an atom's whole removal from one flat face in r²SCAN+rVV10 put 28 of 38 like pairs (74%) in the measured order, where the mark was 75% and chance gives 50%. Those cases rest on seven slabs, and no other ligand or sort of surface was tested. With two or more ligands on the atom, one search alone can miss a far lower form. "], "members": [{"member": "1", "note": "[Ga with 1 OCH₃] → [vacancy] + GaF₂(OCH₃). By a learned potential, the surface with 1 OCH₃ on its Ga atom and 1 F fewer is metastable by about 0.3 eV.", "r²SCAN+rVV10": 3.61, "HSE06-D3(BJ)": 3.11, "rev-vdW-DF2": 2.75, "RPBE": 1.25, "ωB97M-V": 3.46}, {"member": "2", "note": "[Ga with 2 OCH₃] → [vacancy] + GaF(OCH₃)₂.", "r²SCAN+rVV10": 4.05, "HSE06-D3(BJ)": 3.58, "rev-vdW-DF2": 3.21, "RPBE": 1.47, "ωB97M-V": 3.95}, {"member": "3", "note": "[Ga with 3 OCH₃] → [vacancy] + Ga(OCH₃)₃.", "r²SCAN+rVV10": 4.5, "HSE06-D3(BJ)": 4.03, "rev-vdW-DF2": 3.68, "RPBE": 1.66, "ωB97M-V": 4.43}], "agreement": {"margin": 0.03, "all methods but RPBE": {"on_each_member's_sign": {"agree": 3, "disagree": 0}, "on_each_pair's_order": {"agree": 3, "disagree": 0}}, "all methods": {"on_each_member's_sign": {"agree": 3, "disagree": 0}, "on_each_pair's_order": {"agree": 3, "disagree": 0}}, "HSE06-D3(BJ) against r²SCAN+rVV10": {"on_each_member's_sign": {"agree": 3, "disagree": 0}, "on_each_pair's_order": {"agree": 3, "disagree": 0}, "mean_difference": -0.48, "mean_absolute_difference_as_percent_of_the_mean_size": 11.8, "mean_absolute_difference_in_changes_between_members_as_percent_of_their_mean_size": 3.4}, "rev-vdW-DF2 against r²SCAN+rVV10": {"on_each_member's_sign": {"agree": 3, "disagree": 0}, "on_each_pair's_order": {"agree": 3, "disagree": 0}, "mean_difference": -0.84, "mean_absolute_difference_as_percent_of_the_mean_size": 20.7, "mean_absolute_difference_in_changes_between_members_as_percent_of_their_mean_size": 4.5}, "ωB97M-V against r²SCAN+rVV10": {"on_each_member's_sign": {"agree": 3, "disagree": 0}, "on_each_pair's_order": {"agree": 3, "disagree": 0}, "mean_difference": -0.107, "mean_absolute_difference_as_percent_of_the_mean_size": 2.6, "mean_absolute_difference_in_changes_between_members_as_percent_of_their_mean_size": 9.0}, "RPBE against r²SCAN+rVV10": {"on_each_member's_sign": {"agree": 3, "disagree": 0}, "on_each_pair's_order": {"agree": 3, "disagree": 0}, "mean_difference": -2.59, "mean_absolute_difference_as_percent_of_the_mean_size": 64.0, "mean_absolute_difference_in_changes_between_members_as_percent_of_their_mean_size": 53.9}}}, {"quantity": "the energy of the whole removal from this site, in eV", "methods_and_checks": ["A model of a step in thermal atomic layer etching. Materials and reagents are varied systematically, so this pair needn't be a known or workable etch. Each value is the energy of its equation's right side less the left, so a large positive one is a very unfavourable step. What isn't in square brackets is a gas. Each gas is the one written molecule, though some would condense or form dimers, as those of Al and Ga do strongly. Plane-wave PAW DFT, with no zero-point terms. Learned potentials proposed the structures, r²SCAN+rVV10 converged them, and any other method is a single point on those. RPBE has no dispersion term, so can put a state that dispersion binds, as it does a large adsorbed molecule, far too high. This sort missed our check against the temperatures at which chlorosilanes and TiCl₄ begin to etch fluoride powders, which tests only an order. Over 17 cases, the energy of an atom's whole removal from one flat face in r²SCAN+rVV10 put 28 of 38 like pairs (74%) in the measured order, where the mark was 75% and chance gives 50%. Those cases rest on seven slabs, and no other ligand or sort of surface was tested. With two or more ligands on the atom, one search alone can miss a far lower form. "], "members": [{"member": "1", "note": "[surface] + CH₃OH → [vacancy] + GaF₂(OCH₃) + HF.", "r²SCAN+rVV10": 3.2, "HSE06-D3(BJ)": 2.68, "rev-vdW-DF2": 2.33, "RPBE": 1.2, "ωB97M-V": 3.01}, {"member": "2", "note": "[surface] + 2 CH₃OH → [vacancy] + GaF(OCH₃)₂ + 2 HF.", "r²SCAN+rVV10": 3.47, "HSE06-D3(BJ)": 2.94, "rev-vdW-DF2": 2.57, "RPBE": 1.52, "ωB97M-V": 3.27}, {"member": "3", "note": "[surface] + 3 CH₃OH → [vacancy] + Ga(OCH₃)₃ + 3 HF.", "r²SCAN+rVV10": 3.81, "HSE06-D3(BJ)": 3.26, "rev-vdW-DF2": 2.89, "RPBE": 1.93, "ωB97M-V": 3.59}], "agreement": {"margin": 0.03, "all methods but RPBE": {"on_each_member's_sign": {"agree": 3, "disagree": 0}, "on_each_pair's_order": {"agree": 3, "disagree": 0}}, "all methods": {"on_each_member's_sign": {"agree": 3, "disagree": 0}, "on_each_pair's_order": {"agree": 3, "disagree": 0}}, "HSE06-D3(BJ) against r²SCAN+rVV10": {"on_each_member's_sign": {"agree": 3, "disagree": 0}, "on_each_pair's_order": {"agree": 3, "disagree": 0}, "mean_difference": -0.533, "mean_absolute_difference_as_percent_of_the_mean_size": 15.3, "mean_absolute_difference_in_changes_between_members_as_percent_of_their_mean_size": 4.9}, "rev-vdW-DF2 against r²SCAN+rVV10": {"on_each_member's_sign": {"agree": 3, "disagree": 0}, "on_each_pair's_order": {"agree": 3, "disagree": 0}, "mean_difference": -0.897, "mean_absolute_difference_as_percent_of_the_mean_size": 25.7, "mean_absolute_difference_in_changes_between_members_as_percent_of_their_mean_size": 8.2}, "ωB97M-V against r²SCAN+rVV10": {"on_each_member's_sign": {"agree": 3, "disagree": 0}, "on_each_pair's_order": {"agree": 3, "disagree": 0}, "mean_difference": -0.203, "mean_absolute_difference_as_percent_of_the_mean_size": 5.8, "mean_absolute_difference_in_changes_between_members_as_percent_of_their_mean_size": 4.9}, "RPBE against r²SCAN+rVV10": {"on_each_member's_sign": {"agree": 3, "disagree": 0}, "on_each_pair's_order": {"agree": 3, "disagree": 0}, "mean_difference": -1.94, "mean_absolute_difference_as_percent_of_the_mean_size": 55.6, "mean_absolute_difference_in_changes_between_members_as_percent_of_their_mean_size": 19.7}}}, {"quantity": "the energy of the whole removal from the bulk crystal, in eV", "methods_and_checks": ["A model of a step in thermal atomic layer etching. Materials and reagents are varied systematically, so this pair needn't be a known or workable etch. Each value is the energy of its equation's right side less the left, so a large positive one is a very unfavourable step. What isn't in square brackets is a gas. Each gas is the one written molecule, though some would condense or form dimers, as those of Al and Ga do strongly. Plane-wave PAW DFT, with no zero-point terms. Learned potentials proposed the structures, r²SCAN+rVV10 converged them, and any other method is a single point on those. RPBE has no dispersion term, so can put a state that dispersion binds, as it does a large adsorbed molecule, far too high. This sort missed our check against the temperatures at which chlorosilanes and TiCl₄ begin to etch fluoride powders, which tests only an order. Over 17 cases, the energy of an atom's whole removal from one flat face in r²SCAN+rVV10 put 28 of 38 like pairs (74%) in the measured order, where the mark was 75% and chance gives 50%. Those cases rest on seven slabs, and no other ligand or sort of surface was tested. With two or more ligands on the atom, one search alone can miss a far lower form. "], "members": [{"member": "1", "note": "[Ga's share of the crystal] + CH₃OH → GaF₂(OCH₃) + HF.", "r²SCAN+rVV10": 3.13, "HSE06-D3(BJ)": 2.73, "rev-vdW-DF2": 2.39, "RPBE": 1.39, "ωB97M-V": 2.96}, {"member": "2", "note": "[Ga's share of the crystal] + 2 CH₃OH → GaF(OCH₃)₂ + 2 HF.", "r²SCAN+rVV10": 3.4, "HSE06-D3(BJ)": 2.99, "rev-vdW-DF2": 2.63, "RPBE": 1.71, "ωB97M-V": 3.22}, {"member": "3", "note": "[Ga's share of the crystal] + 3 CH₃OH → Ga(OCH₃)₃ + 3 HF.", "r²SCAN+rVV10": 3.74, "HSE06-D3(BJ)": 3.31, "rev-vdW-DF2": 2.95, "RPBE": 2.12, "ωB97M-V": 3.55}], "agreement": {"margin": 0.03, "all methods but RPBE": {"on_each_member's_sign": {"agree": 3, "disagree": 0}, "on_each_pair's_order": {"agree": 3, "disagree": 0}}, "all methods": {"on_each_member's_sign": {"agree": 3, "disagree": 0}, "on_each_pair's_order": {"agree": 3, "disagree": 0}}, "HSE06-D3(BJ) against r²SCAN+rVV10": {"on_each_member's_sign": {"agree": 3, "disagree": 0}, "on_each_pair's_order": {"agree": 3, "disagree": 0}, "mean_difference": -0.413, "mean_absolute_difference_as_percent_of_the_mean_size": 12.1, "mean_absolute_difference_in_changes_between_members_as_percent_of_their_mean_size": 4.9}, "rev-vdW-DF2 against r²SCAN+rVV10": {"on_each_member's_sign": {"agree": 3, "disagree": 0}, "on_each_pair's_order": {"agree": 3, "disagree": 0}, "mean_difference": -0.767, "mean_absolute_difference_as_percent_of_the_mean_size": 22.4, "mean_absolute_difference_in_changes_between_members_as_percent_of_their_mean_size": 8.2}, "ωB97M-V against r²SCAN+rVV10": {"on_each_member's_sign": {"agree": 3, "disagree": 0}, "on_each_pair's_order": {"agree": 3, "disagree": 0}, "mean_difference": -0.18, "mean_absolute_difference_as_percent_of_the_mean_size": 5.3, "mean_absolute_difference_in_changes_between_members_as_percent_of_their_mean_size": 3.3}, "RPBE against r²SCAN+rVV10": {"on_each_member's_sign": {"agree": 3, "disagree": 0}, "on_each_pair's_order": {"agree": 3, "disagree": 0}, "mean_difference": -1.68, "mean_absolute_difference_as_percent_of_the_mean_size": 49.2, "mean_absolute_difference_in_changes_between_members_as_percent_of_their_mean_size": 19.7}}}, {"quantity": "the energy to take up the last ligand from another reagent, in eV", "methods_and_checks": ["A model of a step in thermal atomic layer etching. Materials and reagents are varied systematically, so this pair needn't be a known or workable etch. Each value is the energy of its equation's right side less the left, so a large positive one is a very unfavourable step. What isn't in square brackets is a gas. Each gas is the one written molecule, though some would condense or form dimers, as those of Al and Ga do strongly. Plane-wave PAW DFT, with no zero-point terms. Learned potentials proposed the structures, r²SCAN+rVV10 converged them, and any other method is a single point on those. RPBE has no dispersion term, so can put a state that dispersion binds, as it does a large adsorbed molecule, far too high. This sort missed our check against the temperatures at which chlorosilanes and TiCl₄ begin to etch fluoride powders, which tests only an order. Over 17 cases, the energy of an atom's whole removal from one flat face in r²SCAN+rVV10 put 28 of 38 like pairs (74%) in the measured order, where the mark was 75% and chance gives 50%. Those cases rest on seven slabs, and no other ligand or sort of surface was tested. With two or more ligands on the atom, one search alone can miss a far lower form. "], "members": [{"member": "1", "note": "[surface] + Si(CH₃)₃(OCH₃) → [Ga with 1 OCH₃] + SiF(CH₃)₃. By a learned potential, the surface with 1 OCH₃ on its Ga atom and 1 F fewer is metastable by about 0.3 eV.", "r²SCAN+rVV10": -0.95, "HSE06-D3(BJ)": -0.93, "rev-vdW-DF2": -0.92, "RPBE": -0.67, "ωB97M-V": -0.97}, {"member": "2", "note": "[Ga with 1 OCH₃] + Si(CH₃)₃(OCH₃) → [Ga with 2 OCH₃] + SiF(CH₃)₃. By a learned potential, the surface with 1 OCH₃ on its Ga atom and 1 F fewer is metastable by about 0.3 eV.", "r²SCAN+rVV10": -0.73, "HSE06-D3(BJ)": -0.73, "rev-vdW-DF2": -0.73, "RPBE": -0.51, "ωB97M-V": -0.75}, {"member": "3", "note": "[Ga with 2 OCH₃] + Si(CH₃)₃(OCH₃) → [Ga with 3 OCH₃] + SiF(CH₃)₃.", "r²SCAN+rVV10": -0.65, "HSE06-D3(BJ)": -0.64, "rev-vdW-DF2": -0.66, "RPBE": -0.4, "ωB97M-V": -0.67}], "agreement": {"margin": 0.03, "all methods but RPBE": {"on_each_member's_sign": {"agree": 3, "disagree": 0}, "on_each_pair's_order": {"agree": 3, "disagree": 0}}, "all methods": {"on_each_member's_sign": {"agree": 3, "disagree": 0}, "on_each_pair's_order": {"agree": 3, "disagree": 0}}, "HSE06-D3(BJ) against r²SCAN+rVV10": {"on_each_member's_sign": {"agree": 3, "disagree": 0}, "on_each_pair's_order": {"agree": 3, "disagree": 0}, "mean_difference": 0.01, "mean_absolute_difference_as_percent_of_the_mean_size": 1.3, "mean_absolute_difference_in_changes_between_members_as_percent_of_their_mean_size": 6.7}, "rev-vdW-DF2 against r²SCAN+rVV10": {"on_each_member's_sign": {"agree": 3, "disagree": 0}, "on_each_pair's_order": {"agree": 3, "disagree": 0}, "mean_difference": 0.00667, "mean_absolute_difference_as_percent_of_the_mean_size": 1.7, "mean_absolute_difference_in_changes_between_members_as_percent_of_their_mean_size": 13.3}, "ωB97M-V against r²SCAN+rVV10": {"on_each_member's_sign": {"agree": 3, "disagree": 0}, "on_each_pair's_order": {"agree": 3, "disagree": 0}, "mean_difference": -0.02, "mean_absolute_difference_as_percent_of_the_mean_size": 2.6, "mean_absolute_difference_in_changes_between_members_as_percent_of_their_mean_size": 0.0}, "RPBE against r²SCAN+rVV10": {"on_each_member's_sign": {"agree": 3, "disagree": 0}, "on_each_pair's_order": {"agree": 3, "disagree": 0}, "mean_difference": 0.25, "mean_absolute_difference_as_percent_of_the_mean_size": 32.2, "mean_absolute_difference_in_changes_between_members_as_percent_of_their_mean_size": 20.0}}}, {"quantity": "the energy of the whole removal from this site by that reagent, in eV", "methods_and_checks": ["A model of a step in thermal atomic layer etching. Materials and reagents are varied systematically, so this pair needn't be a known or workable etch. Each value is the energy of its equation's right side less the left, so a large positive one is a very unfavourable step. What isn't in square brackets is a gas. Each gas is the one written molecule, though some would condense or form dimers, as those of Al and Ga do strongly. Plane-wave PAW DFT, with no zero-point terms. Learned potentials proposed the structures, r²SCAN+rVV10 converged them, and any other method is a single point on those. RPBE has no dispersion term, so can put a state that dispersion binds, as it does a large adsorbed molecule, far too high. This sort missed our check against the temperatures at which chlorosilanes and TiCl₄ begin to etch fluoride powders, which tests only an order. Over 17 cases, the energy of an atom's whole removal from one flat face in r²SCAN+rVV10 put 28 of 38 like pairs (74%) in the measured order, where the mark was 75% and chance gives 50%. Those cases rest on seven slabs, and no other ligand or sort of surface was tested. With two or more ligands on the atom, one search alone can miss a far lower form. "], "members": [{"member": "1", "note": "[surface] + Si(CH₃)₃(OCH₃) → [vacancy] + GaF₂(OCH₃) + SiF(CH₃)₃.", "r²SCAN+rVV10": 2.66, "HSE06-D3(BJ)": 2.18, "rev-vdW-DF2": 1.83, "RPBE": 0.58, "ωB97M-V": 2.49}, {"member": "2", "note": "[surface] + 2 Si(CH₃)₃(OCH₃) → [vacancy] + GaF(OCH₃)₂ + 2 SiF(CH₃)₃.", "r²SCAN+rVV10": 2.38, "HSE06-D3(BJ)": 1.93, "rev-vdW-DF2": 1.57, "RPBE": 0.29, "ωB97M-V": 2.24}, {"member": "3", "note": "[surface] + 3 Si(CH₃)₃(OCH₃) → [vacancy] + Ga(OCH₃)₃ + 3 SiF(CH₃)₃.", "r²SCAN+rVV10": 2.17, "HSE06-D3(BJ)": 1.74, "rev-vdW-DF2": 1.38, "RPBE": 0.08, "ωB97M-V": 2.05}], "agreement": {"margin": 0.03, "all methods but RPBE": {"on_each_member's_sign": {"agree": 3, "disagree": 0}, "on_each_pair's_order": {"agree": 3, "disagree": 0}}, "all methods": {"on_each_member's_sign": {"agree": 3, "disagree": 0}, "on_each_pair's_order": {"agree": 3, "disagree": 0}}, "HSE06-D3(BJ) against r²SCAN+rVV10": {"on_each_member's_sign": {"agree": 3, "disagree": 0}, "on_each_pair's_order": {"agree": 3, "disagree": 0}, "mean_difference": -0.453, "mean_absolute_difference_as_percent_of_the_mean_size": 18.9, "mean_absolute_difference_in_changes_between_members_as_percent_of_their_mean_size": 10.2}, "rev-vdW-DF2 against r²SCAN+rVV10": {"on_each_member's_sign": {"agree": 3, "disagree": 0}, "on_each_pair's_order": {"agree": 3, "disagree": 0}, "mean_difference": -0.81, "mean_absolute_difference_as_percent_of_the_mean_size": 33.7, "mean_absolute_difference_in_changes_between_members_as_percent_of_their_mean_size": 8.2}, "ωB97M-V against r²SCAN+rVV10": {"on_each_member's_sign": {"agree": 3, "disagree": 0}, "on_each_pair's_order": {"agree": 3, "disagree": 0}, "mean_difference": -0.143, "mean_absolute_difference_as_percent_of_the_mean_size": 6.0, "mean_absolute_difference_in_changes_between_members_as_percent_of_their_mean_size": 10.2}, "RPBE against r²SCAN+rVV10": {"on_each_member's_sign": {"agree": 3, "disagree": 0}, "on_each_pair's_order": {"agree": 3, "disagree": 0}, "mean_difference": -2.09, "mean_absolute_difference_as_percent_of_the_mean_size": 86.8, "mean_absolute_difference_in_changes_between_members_as_percent_of_their_mean_size": 2.0}}}]}